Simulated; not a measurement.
{"material": "amorphous La₅₆Nb₄₄ oxide", "family": "optical oxide films and glasses", "design": {"base": "Nb", "second": "La", "second_percent": 56, "third": null, "third_percent": 0, "fourth": null, "fourth_percent": 0}, "nominal_atomic_percent": {"La": 19.05, "Nb": 14.97, "O": 65.99}, "method": "One cell of this glass, which learned potentials quenched from the melt and DFT then relaxed. One cell's values scatter about the glass's. Springs kept the hot anions from pairing. So fast a quench leaves more disorder than a real glass has, and the composition may really crystallise or unmix. VASP then calculated the cells in r²SCAN+rVV10 at one k-point, without spin. A cell counts as relaxed if no force is over 0.15 eV/Å. A learned potential proposes how the ions follow a strain or a field, and directions in which it slides are pinned. That can leave one cell's modulus a fifth too high. The moduli are Voigt's averages, an upper bound. Neighbours are counted within 1.32 times the cation's usual distance to its three nearest anions, and their means are over the cations. The mean bond length averages each kind of bond's median. The formation energy is from the elements' crystals and molecules, whose runs had their own cutoff and k-meshes, with no correction. The electrons' responses are plain r²SCAN's. The spectrum is of independent electrons on a finer mesh, with the empty bands raised by HSE06's shift. Tauc's line is fitted where α is 30,000 to 200,000 per cm, and no gap is given where it ends well below the cells' lowest transitions. The index is at 633 nm, from ε∞ in a finite field, with that spectrum's dispersion.", "check_against_measurements": {"summary": "Against measurements on dense films and bulk glasses of oxides and oxynitrides, this method's mean error, and its root-mean-square error in a change, were: density 1% low and 5% (45 cases); Young's modulus 18% low and 21% (29 cases); index 1% high and 3% (34 cases); dielectric constant κ 3% low and 37% (76 cases); Tauc gap 13% low and 23% (31 cases, and 1 with no value). Over amorphous materials of all sorts, they were 1% high and 2% for 50 bond lengths, and 1% high and 13% for 53 coordination numbers. No formation energy or thermal conductivity was compared.", "properties": {"density": {"bar": "met", "least_change_taken_as_resolved": "12%"}, "Young's modulus": {"bar": "missed, with an error in a change of 21% (23% among films), against a bar of 11% and 64% for predicting no change", "least_change_taken_as_resolved": "26%"}, "refractive index": {"bar": "missed, with an error in a change of 4.1% among films, against a bar of 3.5% and 19% for predicting no change", "least_change_taken_as_resolved": "7%"}, "dielectric constant κ": {"bar": "missed, with an error in a change of 37% (45% among films), against a bar of 15% and 90% for predicting no change", "least_change_taken_as_resolved": "57%"}, "Tauc gap": {"bar": "missed, with an error in a change of 23%, against a bar of 9% and 39% for predicting no change", "least_change_taken_as_resolved": "26%"}, "mean bond length": {"bar": "missed, with an error in a change of 2.7% among films, against a bar of 2% and 22% for predicting no change", "least_change_taken_as_resolved": "4%"}, "mean coordination number": {"bar": "missed, with an error in a change of 13% (15% among films), against a bar of 10% and 69% for predicting no change", "least_change_taken_as_resolved": "17%"}}}, "known_limit": "In the comparison with measurements, five of nine films with much La or Zr had a calculated κ of 1.6 to 1.8 times the measured one, though two of LaLuO₃ had a third too little. So a rise in κ that comes from adding either may not be real.", "atoms_in_the_cell": {"La": 19, "Nb": 15, "O": 66}, "density_g_per_cm3": 5.332, "youngs_modulus_gpa": 69.734, "mean_coordination": 6.324, "mean_bond_length_angstrom": 2.283, "formation_energy_ev_per_atom": -3.386, "static_dielectric_constant": 20.308, "refractive_index": 2.042, "tauc_gap_ev": 4.844, "bulk_modulus_gpa": 65.43, "shear_modulus_gpa": 26.367, "electronic_dielectric_constant": 4.018, "hse06_gap_between_levels_at_gamma_ev": 4.666, "failures": [], "structure_from_the_learned_potential": {"cubic_cell_side_angstrom": 11.72, "positions_angstrom": {"La": [[6.303, 1.538, 2.179], [9.703, 11.484, 1.85], [10.145, 7.931, 6.439], [6.56, 10.529, 11.304], [0.978, 7.117, 8.79], [0.783, 1.9, 10.026], [0.654, 4.068, 6.344], [10.486, 5.874, 2.779], [4.063, 3.895, 11.469], [9.46, 0.482, 6.97], [1.235, 10.708, 7.085], [6.982, 5.547, 2.851], [1.078, 8.979, 0.74], [9.369, 7.343, 11.266], [4.33, 10.029, 2.618], [6.232, 2.516, 8.431], [3.666, 6.548, 2.541], [1.461, 3.117, 2.562], [9.692, 4.515, 8.597]], "Nb": [[10.673, 9.983, 9.492], [1.457, 8.074, 4.677], [3.863, 11.553, 9.212], [4.382, 7.652, 10.932], [7.68, 8.956, 2.695], [4.009, 5.554, 8.004], [9.858, 2.663, 3.963], [0.808, 11.606, 3.827], [0.772, 5.425, 11.68], [6.966, 5.846, 6.831], [4.376, 3.397, 5.076], [3.045, 0.829, 0.792], [9.127, 0.965, 10.428], [5.218, 0.379, 5.973], [7.847, 4.193, 11.482]], "O": [[3.503, 6.961, 9.283], [3.846, 9.963, 10.054], [4.826, 4.541, 3.65], [2.185, 8.367, 2.859], [7.897, 0.744, 0.175], [2.104, 0.471, 8.64], [2.401, 5.066, 1.408], [1.795, 10.132, 4.761], [9.797, 2.493, 5.775], [1.772, 7.063, 11.189], [11.21, 5.738, 10.253], [4.12, 11.132, 7.294], [2.56, 3.336, 4.894], [7.553, 4.137, 7.364], [1.734, 4.149, 10.652], [11.299, 7.045, 0.962], [6.618, 10.587, 2.182], [5.578, 6.709, 7.782], [1.392, 1.758, 0.653], [11.567, 4.366, 1.228], [2.266, 5.521, 7.39], [9.216, 3.084, 10.921], [2.281, 0.797, 3.199], [11.452, 7.506, 4.349], [4.897, 0.065, 0.888], [5.028, 10.85, 4.657], [2.453, 10.818, 1.163], [3.336, 1.271, 10.664], [8.681, 10.849, 9.92], [11.461, 3.925, 4.064], [5.633, 0.398, 9.508], [10.735, 9.625, 11.341], [10.214, 8.18, 9.064], [6.951, 6.153, 5.071], [4.804, 6.089, 0.163], [11.239, 1.391, 3.112], [4.938, 4.663, 6.44], [4.487, 2.064, 6.719], [8.594, 1.44, 3.161], [11.568, 3.126, 8.245], [8.872, 4.183, 3.516], [10.809, 0.258, 9.002], [6.049, 8.291, 10.649], [0.11, 0.356, 5.546], [10.611, 0.868, 11.511], [8.581, 1.815, 8.752], [0.79, 9.617, 9.251], [8.804, 10.005, 3.705], [8.16, 5.521, 10.159], [4.259, 4.097, 9.047], [8.587, 7.289, 3.108], [11.17, 5.888, 7.208], [3.781, 8.492, 0.751], [5.313, 1.83, 4.397], [3.885, 2.388, 1.614], [8.494, 6.679, 7.411], [10.456, 10.094, 7.262], [6.33, 3.454, 10.552], [5.877, 8.006, 2.828], [8.581, 5.563, 0.989], [1.021, 8.343, 6.597], [11.684, 10.464, 2.603], [2.533, 6.604, 4.725], [6.912, 0.488, 6.639], [8.329, 9.126, 0.92], [6.724, 3.682, 1.352]]}}, "structure_relaxed_by_dft": {"cubic_cell_side_angstrom": 11.659, "positions_angstrom": {"La": [[6.271, 1.525, 2.194], [9.66, 11.4, 1.827], [10.061, 7.896, 6.361], [6.531, 10.471, 11.265], [0.939, 7.066, 8.741], [0.798, 1.898, 9.958], [0.62, 4.035, 6.285], [10.409, 5.872, 2.749], [4.006, 3.89, 11.386], [9.391, 0.485, 6.93], [1.281, 10.637, 7.029], [6.922, 5.546, 2.805], [1.048, 8.925, 0.669], [9.225, 7.348, 11.17], [4.249, 9.987, 2.624], [6.181, 2.519, 8.37], [3.649, 6.529, 2.502], [1.455, 3.126, 2.54], [9.621, 4.49, 8.538]], "Nb": [[10.619, 9.931, 9.414], [1.478, 8.032, 4.648], [3.877, 11.435, 9.204], [4.48, 7.618, 10.883], [7.61, 8.944, 2.754], [3.969, 5.544, 7.956], [9.809, 2.674, 3.925], [0.829, 11.555, 3.772], [0.712, 5.41, 11.616], [6.909, 5.833, 6.785], [4.349, 3.371, 5.04], [3.026, 0.839, 0.805], [9.083, 0.965, 10.371], [5.199, 0.348, 5.971], [7.789, 4.169, 11.415]], "O": [[3.529, 6.899, 9.288], [3.999, 9.824, 10.053], [4.778, 4.512, 3.617], [2.118, 8.276, 2.784], [7.867, 0.735, 0.192], [2.103, 0.381, 8.655], [2.324, 5.068, 1.395], [1.853, 10.064, 4.684], [9.778, 2.491, 5.74], [1.73, 7.022, 11.098], [11.087, 5.699, 10.18], [4.118, 11.008, 7.3], [2.528, 3.282, 4.866], [7.51, 4.118, 7.303], [1.693, 4.153, 10.562], [11.204, 7.008, 0.918], [6.562, 10.564, 2.192], [5.502, 6.729, 7.684], [1.388, 1.796, 0.627], [11.447, 4.321, 1.208], [2.227, 5.493, 7.345], [9.183, 3.082, 10.862], [2.338, 0.769, 3.115], [11.419, 7.396, 4.342], [4.848, 0.052, 0.893], [4.985, 10.787, 4.639], [2.391, 10.759, 1.101], [3.341, 1.281, 10.612], [8.614, 10.787, 9.843], [11.398, 3.951, 4.024], [5.619, 0.406, 9.473], [10.642, 9.594, 11.273], [10.146, 8.13, 8.988], [6.93, 6.139, 5.027], [4.838, 6.043, 0.215], [11.222, 1.388, 3.092], [4.923, 4.606, 6.412], [4.41, 1.998, 6.697], [8.567, 1.427, 3.143], [11.51, 3.103, 8.198], [8.795, 4.181, 3.506], [10.75, 0.263, 8.968], [6.201, 8.167, 10.68], [0.178, 0.36, 5.505], [10.566, 0.86, 11.466], [8.544, 1.831, 8.699], [0.802, 9.53, 9.241], [8.691, 9.97, 3.826], [8.028, 5.491, 10.077], [4.245, 4.069, 8.982], [8.531, 7.279, 3.122], [11.069, 5.848, 7.13], [3.82, 8.45, 0.737], [5.343, 1.824, 4.409], [3.871, 2.407, 1.606], [8.418, 6.697, 7.376], [10.412, 10.051, 7.222], [6.278, 3.377, 10.518], [5.822, 7.982, 2.848], [8.512, 5.581, 0.961], [1.026, 8.303, 6.562], [11.604, 10.367, 2.628], [2.651, 6.645, 4.737], [6.895, 0.477, 6.649], [8.328, 9.144, 0.993], [6.717, 3.648, 1.364]]}}, "run_times": ["melt and quench on the learned potential PET-MAD-S 1.6 (with VASP's single points, to correct its pressure), 6 runs (100 atoms): 8,015 to 11,050 s each on 4 vCPUs (AMD EPYC, Intel Xeon).", "r²SCAN+rVV10 relaxation in VASP, 6 runs (100 atoms): 587 to 2,331 s each on 16 vCPUs (AMD EPYC, Intel Xeon).", "r²SCAN response to a field in VASP, 4 runs (100 atoms): 2,118 to 5,561 s each on 16 vCPUs (AMD EPYC, Intel Xeon).", "r²SCAN+rVV10 force constants in VASP, 4 runs (100 atoms): 965 to 1,272 s each on 16 vCPUs (AMD EPYC, Intel Xeon).", "r²SCAN+rVV10 elastic constants in VASP, 5 runs (100 atoms): 1,329 to 2,719 s each on 16 vCPUs (AMD EPYC, Intel Xeon).", "HSE06 levels in VASP, 4 runs (100 atoms): 413 to 543 s each on 16 vCPUs (AMD EPYC, Intel Xeon).", "r²SCAN optical spectrum in VASP, 4 runs (100 atoms): 1,124 to 1,812 s each on 16 vCPUs (AMD EPYC, Intel Xeon).", "r²SCAN response to a field in VASP (again, by damped steps, as the Born charges had missed their sum rule), 2 runs (100 atoms): 4,326 to 6,353 s each on 16 vCPUs (AMD EPYC, Intel Xeon).", "r²SCAN+rVV10 elastic constants in VASP, with no result: 1,533 s on 16 vCPUs (Intel Xeon)."]}